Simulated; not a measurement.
{"formula": "GaSe", "space_group": "C2/m", "property": "band gap under pressure", "method": {"name": "r²SCAN+rVV10, from cells of slightly less and more volume with the shape and atoms relaxed, at 0 K", "program": "dft", "known_error": "In our tests of r²SCAN on nine mostly stiff crystals without moments, the gap's dE/d ln V was on average 1.0 eV from the measured one and its dE/dP 7 meV per GPa, though a soft crystal's error per GPa can be many times that."}, "notes": ["Its molecules, chains or layers are only weakly bound to one another, so the modulus, and any slope per GPa, is rough."], "caution": "Some of these results are doubtful; see the notes after them.", "structure": {"cell": {"a": 10.127, "b": 3.778, "c": 5.438, "beta": 106.09}, "sites": [["Ga", "4i", 0.1099, 0, 0.4491], ["Se", "4i", 0.3323, 0, 0.7948]], "relaxed_in": "r²SCAN+rVV10", "starting_structure": "a calculated one from the Alexandria database"}, "values": {"gap_slope_with_pressure_meV_per_GPa": null, "gap_slope_with_log_volume_eV": null, "least_direct_gap_slope_with_log_volume_eV": null, "hydrostatic_bulk_modulus_GPa": 12.2}, "measured": ["Measured on GaSe (P-6m2): bulk modulus 28.6 GPa (the Reuss average, which is a lower bound, from measured elastic constants).", "Measured on GaSe (P-6m2): bulk modulus 35.5 GPa (synchrotron X-ray diffraction in a diamond anvil cell)."], "ground_state": {"method": "r²SCAN+rVV10", "program": "dft", "energy_above_hull_meV_per_atom": 78, "band_gap_eV": 1.04, "magnetic_order": "none"}, "notes_on_the_results": {"notes": ["With 2% less and more volume (steps of 0.02 in ln V), and the shape and atoms relaxed, the pressure changes by +0.26 and −0.23 GPa, which is a bulk modulus of 12.2 GPa. Each 1% of volume changes a by −0.18%, b by 0.02% and c by 1.07%, and the angles too.", "The r²SCAN+rVV10 gap changes by −43 meV when squeezed and by +56 meV when stretched. Those make no single slope. The squeezed side alone gives a dE/d ln V of 2.15 eV and the stretched side 2.79, and neither counts as a result.", "The least direct gap changes by +6 meV when squeezed and by +3 meV when stretched. Those make no single slope. The squeezed side alone gives a dE/d ln V of −0.28 eV and the stretched side 0.16, and neither counts as a result.", "The remaining notes are on the crystal's structure and ground state.", "The crystal lies 78 meV per atom above another structure of this formula, a measured one (COD 2105478) in space group P-6m2.", "At its size, the gap in r²SCAN+rVV10 is typically 20 to 40% too narrow, by our tests, and can be under half the real one."]}, "run_times": {"this_property": ["r²SCAN+rVV10 relaxation in a fixed cell, 7 runs (4 atoms, 392 k-points): from 8 s to 12 s (both of those: 4 steps) on 16 vCPUs (AMD EPYC), summing to 72 s.", "r²SCAN+rVV10 single point with band energies, 3 runs (4 atoms, 100 k-points): from 10 s (bands at 93 k-points) to 10 s (bands at 79 k-points) on 4 vCPUs (AMD EPYC), summing to 30 s.", "Together these used 21 vCPU-minutes."]}}